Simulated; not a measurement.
{"formula": "AlTe", "space_group": "C2/m", "property": "band gap under pressure", "method": {"name": "r²SCAN+rVV10, from cells of slightly less and more volume with the shape and atoms relaxed, at 0 K", "program": "dft", "known_error": "In our tests of r²SCAN on nine mostly stiff crystals without moments, the gap's dE/d ln V was on average 1.0 eV from the measured one and its dE/dP 7 meV per GPa, though a soft crystal's error per GPa can be many times that."}, "notes": ["Its molecules, chains or layers are only weakly bound to one another, so the modulus, and any slope per GPa, is rough.", "The slopes leave out spin–orbit coupling, which can change them.", "The remaining notes are on the crystal's structure and ground state.", "The gap in r²SCAN+rVV10 is typically 20 to 30% too narrow, by our tests."], "structure": {"cell": {"a": 17.989, "b": 4.093, "c": 10.701, "beta": 106.44}, "sites": [["Al", "4i", 0.0656, 0, 0.0864], ["Al", "4i", 0.255, 0, 0.6962], ["Al", "4i", 0.3592, 0, 0.5782], ["Te", "4i", 0.0451, 0, 0.3265], ["Te", "4i", 0.3432, 0, 0.3234], ["Te", "4i", 0.344, 0, 0.9431]], "relaxed_in": "r²SCAN+rVV10", "starting_structure": "a calculated one from the Alexandria database"}, "values": {"gap_slope_with_pressure_meV_per_GPa": -152, "gap_slope_with_log_volume_eV": 2.79, "least_direct_gap_slope_with_log_volume_eV": 2.23, "hydrostatic_bulk_modulus_GPa": 18.3}, "ground_state": {"method": "r²SCAN+rVV10", "program": "dft", "energy_above_hull_meV_per_atom": 3, "band_gap_eV": 1.78, "band_gap_with_spin_orbit_eV": 1.73, "magnetic_order": "none"}, "notes_on_the_results": {"notes": ["With 2% less and more volume (steps of 0.02 in ln V), and the shape and atoms relaxed, the pressure changes by +0.41 and −0.33 GPa, which is a bulk modulus of 18.3 GPa. Each 1% of volume changes a by 0.60%, b by 0.12% and c by 0.45%, and the angles too.", "The r²SCAN+rVV10 gap changes by −57 meV when squeezed and by +55 meV when stretched, so dE/d ln V is 2.79 eV and dE/dP is −152.3 meV per GPa.", "The least direct gap changes by −45 meV when squeezed and by +44 meV when stretched, so its dE/d ln V is 2.23 eV and its dE/dP is −121.6 meV per GPa.", "The remaining notes are on the crystal's structure and ground state.", "An estimate puts this formula's other structure higher. It rests on a stored DFT result in the DFT code's r²SCAN, shifted by a fit to the scale of the DFT code's r²SCAN+rVV10. Only the shift depends on a structure that a learned potential relaxed."]}, "run_times": {"this_property": ["r²SCAN+rVV10 relaxation in a fixed cell, 9 runs (12 atoms, 120 k-points): from 13 s (3 steps) to 26 s (5 steps) on 16 vCPUs (AMD EPYC), summing to 2.8 min.", "r²SCAN+rVV10 single point with band energies, 3 runs (12 atoms, 36 k-points, bands at 39 k-points): 8 to 10 s each on 16 vCPUs (AMD EPYC), summing to 27 s.", "Together these used 51 vCPU-minutes."]}}